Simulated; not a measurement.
{"material": "amorphous SiO₂/largely crystalline HfO₂ with an oxide layer of 75% Mo and 25% La", "family": "dipole layers between amorphous silica and largely crystalline hafnia", "design": {"dopant": "Mo", "codopant": "La", "share": 25}, "added_cations_1e14_per_cm2": {"La": 1.81, "Mo": 5.44}, "method": "Learned potentials made this structure. NEP89 quenched the two films, and PET-MAD relaxed them, and then, with every mass set to 25 u, melted the middle of the stack at 5000 K, held it at 3200 K for 4.5 ps, cooled it to 1400 K in 9 ps and then to 100 K, and relaxed it. r²SCAN at 500 eV (PAW, Γ point, dipole correction) then relaxed it for up to 12 steps, towards 0.12 eV/Å. Atoms tagged 0 stayed where the potentials put them, and those tagged 2 moved as one body. The undoped stacks' and crystalline oxides' values were calculated beforehand in the DFT code, with the same PAW files. A threshold shift is the vacuum step of a blank, which is the same stack with a layer of HfO₂, less this stack's.", "check_against_measurements": "This method missed its check: for six elements, differences between mean shifts were 0.32 V off, where 0.25 was allowed and predicting no change gives 0.44. That supports a large change's direction, and not its size. The other quantities are unchecked. No measured shift was compared for Mo.", "limits": "There is no silicon channel, gate metal or fixed charge, and the layer was put at the interface by hand. The potentials have no explicit long-range electrostatics. PET-MAD's energies favour large dipoles more than r²SCAN's do, so it probably exaggerates differences between layers. The slab's free faces can set its gap. The melt's height is fixed by an assumed volume for each oxide, which the added thickness mostly repeats.", "note": "This is one small glass. Its step scatters from glass to glass by 0.6 to 1.2 V, depending on the layer, so only the mean of many is a prediction. A state's shares are as the DFT code divides it among the atoms, and another division would give other shares.", "zero_of_the_shifts": "The blank only adds HfO₂ to HfO₂, which should shift nothing, yet its vacuum step lies 0.26 ± 0.05 V from that of the stack with no layer, for an unknown cause. So the zero of these shifts is unsure by about that much, and those from the blank were mostly more negative than the measured ones.", "threshold_shift_of_all_cells_V": {"mean": -0.326, "standard_error": 0.084, "cells": 125, "mean_from_the_stack_with_no_layer": -0.053}, "r2SCAN": {"vacuum_step_hafnia_less_silica_eV": -1.482, "slab_gap_eV": 1.927, "highest_filled_state_shares": {"O": 0.95, "Si": 0.02, "Hf": 0.01, "Mo": 0.01, "La": 0.01}, "lowest_empty_state_shares": {"O": 0.37, "Si": 0.02, "Hf": 0.0, "Mo": 0.6, "La": 0.0}, "threshold_shift_V": -0.144, "largest_force_left_eV_per_angstrom": 0.114, "dopants": {"La": {"effective_coordination_number": 5.28, "oxygen_bond_angstrom": 2.399, "share_of_its_oxygens_on_Si": 0.33, "share_of_its_oxygens_on_Hf": 0.25}, "Mo": {"effective_coordination_number": 4.08, "oxygen_bond_angstrom": 1.794, "share_of_its_oxygens_on_Si": 0.19, "share_of_its_oxygens_on_Hf": 0.44}}, "Si_O_Si_bridges": 43, "oxygens_on_one_Si": 10, "O_O_bonds": 0}, "structure_from_the_learned_potentials": {"cell_angstrom": [10.5, 10.5, 31.0], "elements": "O O O Si O Si Si Si O O O O O O Si O Si Si O O O O O O Si O Si O O Si Si Si O Si O O O Si Si O O O O O O O O Si O O O Si O Si O O O O O O Si O Si O Si O Si O Si O Si O O O O O O O Hf O O O O O O Hf Hf Hf O Hf O Hf O O Hf O O O O O O O O O O Hf O O Hf O O O O Hf O Hf Hf O O O O Hf O Hf O O Hf O O O Hf Hf O O Hf Hf Hf Hf O Hf Hf O O Hf O O O Mo O O Mo O O O O Mo O Mo O La O O O O Mo Mo O O O O O La O", "tags": "10100011111111100111100011000101010111110011101110101110000000100111000011211211212212221111122212121121122211221111222221211221111121222221222111111111111111111111111111111", "positions_angstrom": [[5.123, 8.096, 11.879], [4.009, 0.845, 6.041], [1.145, 0.799, 11.641], [4.506, 9.771, 6.156], [3.148, 3.468, 6.508], [2.521, 4.906, 7.104], [2.942, 5.23, 10.023], [8.999, 2.989, 9.555], [7.146, 2.193, 13.018], [9.416, 6.088, 11.404], [9.71, 2.013, 12.912], [9.941, 9.087, 12.928], [1.395, 5.478, 10.404], [7.762, 7.898, 12.434], [6.531, 2.771, 11.589], [4.399, 2.02, 8.401], [7.486, 9.611, 6.347], [4.749, 1.009, 9.66], [8.03, 0.092, 12.013], [3.292, 0.527, 10.184], [3.438, 6.802, 17.661], [7.993, 0.663, 6.206], [10.472, 0.589, 6.59], [8.596, 8.468, 5.933], [4.025, 8.523, 13.006], [6.691, 6.067, 11.025], [9.773, 7.464, 6.489], [3.448, 8.718, 5.444], [9.188, 4.302, 8.618], [2.673, 0.345, 11.645], [3.411, 1.947, 7.103], [7.923, 6.31, 12.104], [0.634, 7.739, 5.599], [0.384, 2.212, 11.865], [2.069, 1.305, 7.761], [3.358, 7.285, 13.789], [1.095, 6.513, 12.824], [8.7, 9.113, 11.911], [0.498, 6.51, 11.333], [7.741, 3.185, 10.582], [2.666, 6.396, 6.396], [0.243, 10.16, 8.986], [8.901, 8.873, 10.298], [3.307, 3.787, 10.711], [1.539, 3.201, 12.507], [9.349, 5.873, 6.416], [5.692, 10.17, 9.789], [1.791, 6.947, 14.25], [0.721, 7.891, 10.476], [8.902, 1.745, 8.484], [5.546, 1.892, 10.712], [9.834, 4.478, 7.129], [3.962, 6.239, 10.725], [8.397, 1.111, 13.238], [10.326, 2.775, 10.464], [1.863, 9.152, 7.285], [10.144, 7.732, 8.065], [6.03, 9.548, 5.574], [9.42, 3.087, 6.324], [0.948, 4.583, 7.278], [9.185, 1.55, 6.884], [3.348, 5.159, 8.462], [5.4, 6.972, 10.699], [7.209, 9.273, 7.91], [2.166, 7.961, 6.17], [3.571, 4.199, 13.924], [10.247, 8.661, 9.425], [7.635, 5.377, 13.364], [1.078, 0.036, 7.646], [4.611, 9.432, 7.753], [5.838, 8.989, 8.708], [5.655, 7.423, 9.096], [1.082, 5.952, 19.819], [3.031, 3.922, 21.215], [1.723, 4.331, 25.503], [10.48, 10.059, 16.809], [6.231, 0.807, 17.492], [4.162, 0.822, 25.553], [1.164, 2.682, 21.145], [9.547, 8.014, 18.413], [1.758, 2.584, 23.546], [1.092, 8.242, 14.897], [1.722, 0.831, 25.5], [6.975, 7.825, 25.504], [0.783, 0.847, 21.94], [5.6, 4.325, 24.03], [0.352, 4.328, 24.028], [8.268, 6.074, 25.128], [0.564, 4.618, 21.919], [8.207, 2.713, 21.519], [2.225, 0.784, 14.666], [2.22, 6.042, 21.459], [3.096, 0.13, 20.877], [4.165, 4.324, 25.554], [5.6, 0.823, 24.031], [9.413, 0.827, 25.556], [8.717, 0.264, 18.739], [1.76, 9.576, 23.546], [8.383, 7.449, 21.727], [9.416, 4.326, 25.553], [8.444, 0.874, 22.075], [0.574, 7.498, 21.891], [9.731, 2.579, 23.738], [9.785, 5.47, 17.322], [8.375, 4.772, 21.716], [8.266, 9.574, 25.129], [9.736, 9.579, 23.74], [4.483, 2.574, 23.74], [8.154, 9.52, 21.581], [4.516, 1.934, 19.355], [7.01, 6.076, 23.544], [9.734, 6.076, 23.734], [6.594, 9.592, 20.439], [4.74, 2.731, 21.266], [3.004, 7.965, 21.276], [9.703, 6.096, 20.901], [8.265, 2.576, 25.13], [4.485, 9.573, 23.738], [7.011, 9.57, 23.547], [6.974, 4.328, 25.5], [1.724, 7.824, 25.497], [9.826, 9.198, 14.957], [1.761, 6.072, 23.541], [8.188, 6.791, 17.394], [5.634, 7.733, 21.989], [4.485, 6.074, 23.737], [0.349, 0.829, 24.03], [6.633, 2.682, 20.254], [5.275, 0.885, 21.979], [0.14, 3.151, 16.961], [1.376, 9.442, 21.3], [2.92, 0.629, 18.903], [9.416, 7.824, 25.55], [5.665, 4.397, 21.923], [0.352, 7.825, 24.025], [5.603, 7.823, 24.03], [3.016, 6.073, 25.126], [3.015, 2.575, 25.129], [4.165, 7.823, 25.554], [6.794, 6.123, 21.32], [3.016, 9.572, 25.128], [7.008, 2.574, 23.548], [6.972, 0.824, 25.5], [4.783, 9.452, 21.243], [4.57, 9.563, 14.184], [8.596, 0.327, 14.606], [8.017, 2.875, 18.092], [6.172, 2.272, 18.313], [5.451, 3.43, 17.258], [1.764, 5.767, 15.354], [4.773, 7.471, 18.526], [2.875, 9.388, 12.242], [8.036, 6.137, 19.565], [3.513, 0.208, 16.987], [1.822, 2.18, 19.312], [8.984, 3.744, 16.828], [8.656, 7.901, 15.831], [10.033, 9.721, 18.513], [5.178, 6.316, 19.805], [1.557, 5.09, 17.409], [1.39, 9.8, 19.172], [5.418, 3.752, 12.305], [7.481, 5.104, 16.545], [8.498, 3.131, 15.278], [3.415, 3.296, 12.49], [3.793, 0.457, 15.208], [9.937, 9.445, 20.611], [9.831, 2.82, 20.472], [3.556, 1.466, 12.574], [4.329, 9.118, 19.15], [6.198, 7.566, 17.495], [6.335, 4.116, 14.638], [4.777, 1.867, 15.02]]}, "structure_after_r2SCAN": {"cell_angstrom": [10.5, 10.5, 31.0], "elements": "O O O Si O Si Si Si O O O O O O Si O Si Si O O O O O O Si O Si O O Si Si Si O Si O O O Si Si O O O O O O O O Si O O O Si O Si O O O O O O Si O Si O Si O Si O Si O Si O O O O O O O Hf O O O O O O Hf Hf Hf O Hf O Hf O O Hf O O O O O O O O O O Hf O O Hf O O O O Hf O Hf Hf O O O O Hf O Hf O O Hf O O O Hf Hf O O Hf Hf Hf Hf O Hf Hf O O Hf O O O Mo O O Mo O O O O Mo O Mo O La O O O O Mo Mo O O O O O La O", "tags": "10100011111111100111100011000101010111110011101110101110000000100111000011211211212212221111122212121121122211221111222221211221111121222221222111111111111111111111111111111", "positions_angstrom": [[5.27, 8.11, 11.808], [4.009, 0.845, 6.041], [1.214, 0.77, 11.623], [4.506, 9.771, 6.156], [3.148, 3.468, 6.508], [2.521, 4.906, 7.104], [3.039, 5.185, 10.037], [9.056, 2.981, 9.55], [7.206, 2.135, 12.998], [9.559, 6.09, 11.369], [9.764, 2.012, 12.814], [10.087, 9.095, 12.832], [1.51, 5.475, 10.424], [7.896, 7.849, 12.471], [6.602, 2.743, 11.582], [4.399, 2.02, 8.401], [7.486, 9.611, 6.347], [4.788, 1.016, 9.642], [8.091, 0.042, 12.002], [3.335, 0.522, 10.15], [3.803, 6.812, 17.494], [7.993, 0.663, 6.206], [10.472, 0.589, 6.59], [8.596, 8.468, 5.933], [4.178, 8.555, 12.928], [6.837, 6.082, 10.958], [9.773, 7.464, 6.489], [3.448, 8.718, 5.444], [9.188, 4.302, 8.618], [2.746, 0.328, 11.619], [3.411, 1.947, 7.103], [8.065, 6.287, 12.048], [0.634, 7.739, 5.599], [0.472, 2.199, 11.805], [2.069, 1.305, 7.761], [3.586, 7.281, 13.706], [1.251, 6.572, 12.787], [8.784, 9.078, 11.901], [0.628, 6.537, 11.311], [7.828, 3.17, 10.606], [2.666, 6.396, 6.396], [0.243, 10.16, 8.986], [8.939, 8.812, 10.291], [3.379, 3.721, 10.682], [1.623, 3.165, 12.477], [9.349, 5.873, 6.416], [5.725, 10.177, 9.78], [2.012, 7.021, 14.172], [0.818, 7.898, 10.418], [8.902, 1.745, 8.484], [5.61, 1.909, 10.669], [9.834, 4.478, 7.129], [4.102, 6.146, 10.753], [8.486, 1.087, 13.194], [10.427, 2.76, 10.393], [1.863, 9.152, 7.285], [10.144, 7.732, 8.065], [6.03, 9.548, 5.574], [9.42, 3.087, 6.324], [0.948, 4.583, 7.278], [9.185, 1.55, 6.884], [3.348, 5.159, 8.462], [5.504, 6.94, 10.679], [7.209, 9.273, 7.91], [2.166, 7.961, 6.17], [3.604, 4.294, 13.823], [10.285, 8.65, 9.416], [7.796, 5.293, 13.254], [1.078, 0.036, 7.646], [4.611, 9.432, 7.753], [5.838, 8.989, 8.708], [5.655, 7.423, 9.096], [1.496, 6.119, 19.626], [3.449, 4.1, 21.003], [2.16, 4.535, 25.301], [10.784, 10.174, 16.673], [6.64, 0.951, 17.281], [4.599, 1.026, 25.351], [1.582, 2.892, 20.937], [9.794, 8.205, 18.337], [2.195, 2.788, 23.344], [1.419, 8.398, 14.749], [2.159, 1.034, 25.298], [7.412, 8.029, 25.302], [1.244, 1.059, 21.73], [6.036, 4.529, 23.828], [0.788, 4.531, 23.826], [8.705, 6.278, 24.926], [0.997, 4.817, 21.73], [8.623, 2.907, 21.322], [2.303, 0.857, 14.697], [2.644, 6.244, 21.258], [3.518, 0.297, 20.635], [4.602, 4.528, 25.352], [6.036, 1.027, 23.829], [9.849, 1.03, 25.354], [9.12, 0.481, 18.66], [2.197, 9.779, 23.344], [8.805, 7.64, 21.514], [9.852, 4.53, 25.351], [8.879, 1.073, 21.895], [1.006, 7.67, 21.686], [10.168, 2.782, 23.536], [10.13, 5.507, 17.279], [8.8, 4.953, 21.568], [8.703, 9.777, 24.927], [10.173, 9.783, 23.538], [4.92, 2.777, 23.538], [8.572, 9.718, 21.394], [4.927, 2.069, 19.166], [7.446, 6.28, 23.342], [10.171, 6.28, 23.532], [7.02, 9.824, 20.237], [5.159, 2.914, 21.07], [3.425, 8.154, 21.097], [10.118, 6.265, 20.734], [8.702, 2.779, 24.928], [4.921, 9.776, 23.536], [7.448, 9.774, 23.345], [7.411, 4.532, 25.298], [2.161, 8.028, 25.295], [10.126, 9.292, 14.854], [2.197, 6.276, 23.339], [8.57, 6.848, 17.278], [6.081, 7.941, 21.786], [4.922, 6.277, 23.535], [0.785, 1.033, 23.828], [7.034, 2.855, 20.068], [5.667, 1.074, 21.782], [0.488, 3.24, 16.648], [1.808, 9.636, 21.107], [3.285, 0.827, 18.7], [9.853, 8.028, 25.348], [6.095, 4.572, 21.729], [0.788, 8.029, 23.823], [6.04, 8.027, 23.828], [3.452, 6.277, 24.924], [3.451, 2.779, 24.927], [4.601, 8.027, 25.352], [7.2, 6.3, 21.13], [3.453, 9.776, 24.926], [7.445, 2.778, 23.345], [7.408, 1.028, 25.298], [5.215, 9.632, 21.006], [4.712, 9.642, 14.061], [8.754, 0.324, 14.561], [8.426, 2.984, 17.966], [6.585, 2.394, 18.138], [5.852, 3.578, 17.106], [1.958, 5.876, 15.297], [5.137, 7.524, 18.337], [2.978, 9.353, 12.17], [8.397, 6.254, 19.413], [3.88, 0.276, 16.828], [2.23, 2.42, 19.075], [9.319, 3.812, 16.623], [9.066, 7.925, 15.716], [10.383, 9.885, 18.386], [5.532, 6.426, 19.674], [1.895, 5.118, 17.334], [1.761, 10.001, 18.976], [5.498, 3.722, 12.309], [7.87, 5.184, 16.353], [8.704, 3.118, 15.15], [3.503, 3.282, 12.479], [3.938, 0.567, 15.042], [10.372, 9.629, 20.474], [10.253, 3.042, 20.28], [3.634, 1.41, 12.563], [4.75, 9.185, 18.941], [6.564, 7.574, 17.307], [6.54, 4.101, 14.608], [4.858, 2.033, 14.88]]}, "run_times": ["melt and quench of 2 cells with the learned potential PET-MAD, 64 runs (173 atoms): 2,351 to 5,609 s each on 4 vCPUs (AMD EPYC, Intel Xeon).", "r²SCAN relaxation, 127 runs (173 atoms): 161 to 933 s each on 16 vCPUs (AMD EPYC, Intel Xeon).", "HSE06 single point, 4 runs (173 atoms): 524 to 1,061 s each on 16 vCPUs (AMD EPYC, Intel Xeon)."]}